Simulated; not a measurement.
{"formula": "Co3Al2Si3O12", "space_group": "Ia-3d", "property": "lattice thermal conductivity", "of": {"temperature_K": 300}, "method": {"name": "the phonons' Boltzmann equation with three-phonon, four-phonon and isotope scattering but none by spins, and wave-like tunnelling between branches, on forces from r²SCAN+U", "program": "The DFT code, phono3py 4.13 and FourPhonon 1.3, with our own scripts for the force constants", "known_error": "In our test of r²SCAN near 300 K on 7 crystals with such strongly damped phonons, it was typically a factor of 1.4 from the measured value, and mostly too low. None of those was a metal or a magnet, or held hydrogen."}, "notes": ["The conductivity is a mean over directions, for the perfect lattice as it is at 0 K, whether or not that survives to this temperature.", "The force constants were fitted to the forces in 18 randomly displaced supercells, with Born charges found by perturbation theory with PBEsol+U, on the crystal as relaxed in that, with a U of 3.32 eV on Co.", "The forces are those of the antiferromagnetic state that was calculated, at 0 K. Heat that the spins carry is left out, and so is their scattering of phonons. That scattering would lower the lattice's part, above all where the spins are disordered. In our test at 300 K, MnF₂, MnO and MnTe, and NiO and Fe₂O₃ with a U, came out at 0.7 to 1.4 times their measured conductivities, but Cr₂O₃ at 3.4 times.", "The strongest bonds set the cubic forces' share, which says little of a loosely held atom.", "The carriers' medians are weighted by the heat that each mode carries, and that of the free path needn't be the product of the other two. These medians follow whichever modes still carry the heat, so more scattering can raise them.", "Branches are counted from the lowest at each wavevector.", "The phonons' mesh has 125 wavevectors, and a listed mode's share of the heat is that of all its equivalent wavevectors together. The modes nearest Γ also stand for the longer waves that the mesh misses, so their shares, and those of the lowest frequencies, depend on the mesh.", "Tunnelling between branches is in the conductivity, and is left out of the shares of the heat and of the medians.", "The heat capacity and the diffusivity too are the vibrations' alone.", "Wavevectors q are in the reciprocal axes of the conventional cell.", "The remaining notes are on the crystal's structure and ground state.", "In our tests on oxides, the gap in r²SCAN with a U missed measured ones by 0.5 eV on average, and was about as often too wide as too narrow.", "r²SCAN+U can choose the wrong magnetic order, or give one to a crystal that really has none."], "caution": "Some of these results are doubtful; see the notes after them.", "values": {"conductivity_W_per_m_K": 2.3, "isotopically_pure_conductivity_W_per_m_K": 2.4, "conductivity_in_100_nm_grains_W_per_m_K": 2.2, "frequency_below_which_heat_is_carried_in_100_nm_grains_cm-1": {"50%": 168, "90%": 523}, "percent_of_heat_by_the_lowest_three_branches_in_100_nm_grains": 40, "lattice_thermal_diffusivity_mm2_per_s": 0.77, "isochoric_heat_capacity_MJ_per_m3_K": 2.96, "heat_carriers": {"median_free_path_nm": 1.5, "median_speed_km_per_s": 2.5, "median_lifetime_ps": 0.73, "percent_of_heat_capacity_that_carries_half_the_heat": 1.3}, "frequency_below_which_heat_is_carried_cm-1": {"50%": 120, "90%": 510}, "percent_of_heat_by_frequency_cm-1": {"0 to 100": 47, "100 to 200": 10, "200 to 300": 11, "300 to 400": 11, "400 to 500": 10, "500 to 600": 7, "over 600": 4}, "percent_of_heat_by_branch": {"1": 12, "2": 14, "3": 20, "4": 0, "5": 0, "6": 0, "7 to 240": 55}, "modes_that_carry_the_most_heat": [{"branch": 3, "at": "q = (1/5, 1/5, 0)", "equivalent_wavevectors": 12, "frequency_cm-1": 66, "speed_km_per_s": 7.2, "lifetime_ps": 3.6, "percent_of_heat": 19.6}, {"branch": 1, "at": "q = (1/5, 1/5, 0)", "equivalent_wavevectors": 12, "frequency_cm-1": 37, "speed_km_per_s": 4.2, "lifetime_ps": 3.9, "percent_of_heat": 7.4}, {"branch": 2, "at": "q = (1/5, 1/5, 0)", "equivalent_wavevectors": 12, "frequency_cm-1": 37, "speed_km_per_s": 4.2, "lifetime_ps": 3.6, "percent_of_heat": 6.7}, {"branch": 2, "at": "q = (2/5, 1/5, 1/5)", "equivalent_wavevectors": 24, "frequency_cm-1": 60, "speed_km_per_s": 3.3, "lifetime_ps": 2.1, "percent_of_heat": 3.5}, {"branch": 16, "at": "q = (2/5, 1/5, 1/5)", "equivalent_wavevectors": 24, "frequency_cm-1": 108, "speed_km_per_s": 3.1, "lifetime_ps": 1.4, "percent_of_heat": 2.0}, {"branch": 1, "at": "q = (2/5, 0, 0)", "equivalent_wavevectors": 6, "frequency_cm-1": 50, "speed_km_per_s": 3.8, "lifetime_ps": 3.2, "percent_of_heat": 1.9}, {"branch": 2, "at": "q = (2/5, 0, 0)", "equivalent_wavevectors": 6, "frequency_cm-1": 50, "speed_km_per_s": 3.8, "lifetime_ps": 3.2, "percent_of_heat": 1.9}, {"branch": 1, "at": "q = (2/5, 1/5, 1/5)", "equivalent_wavevectors": 24, "frequency_cm-1": 60, "speed_km_per_s": 3.3, "lifetime_ps": 0.96, "percent_of_heat": 1.6}], "heat_capacity_weighted_anharmonic_linewidth_percent_of_frequency": 5.3, "cubic_forces_at_classical_thermal_displacements_percent_of_harmonic": 12, "four_phonon_percent_of_heat_carrying_phonons_scattering": 13, "tunnelling_percent_of_conductivity": 60}, "structure": {"cell": {"a": 11.456}, "sites": [["Co", "24c", 0.125, 0, 0.25], ["Al", "16a", 0, 0, 0], ["Si", "24d", 0.375, 0, 0.25], ["O", "96h", 0.0339, 0.0514, 0.6528]], "relaxed_in": "r²SCAN+U (U = 2.3 eV on Co)", "starting_structure": "a measured one from the Crystallography Open Database"}, "ground_state": {"method": "r²SCAN+U", "program": "dft", "energy_above_hull_meV_per_atom": 13, "magnetic_order": "antiferromagnetic"}, "notes_on_the_results": {"notes": ["The conductivity would be 8% higher without four-phonon scattering, and 1% higher in the relaxation-time approximation.", "Our own correction for the longest sound waves, which phono3py's mesh samples poorly, gives 6% of the conductivity.", "The grains' walls are taken to scatter every phonon. The conductivity in grains includes 1.4 W/(m K) of tunnelling, which was calculated again with the walls' scattering added to the modes' widths.", "Tunnelling isn't calculated again for the mean values without four-phonon scattering and with one isotope of each element, but is held at 1.4 W/(m K).", "By the fitted force constants, the lowest optical mode at Γ is 86 cm⁻¹, with 83% of its kinetic energy on Co; and the lowest mode of the waves that double the cell, at N, is 75 cm⁻¹, moving the atoms mostly across the wavevector, with 82% of its kinetic energy on Co and 10% on O. A mode can be low because its atoms are heavy, so these shares needn't show which atom is held most loosely.", "At 300 K its phonons are strongly damped. Heat then also shifts their frequencies, which is left out, and can change the value by a third or more.", "A separate calculation of its harmonic spectrum, by frozen waves, found no imaginary mode at its own wavevectors."]}, "run_times": {"this_property": ["Drawing of randomly displaced supercells: 9 s on 4 vCPUs (Intel Xeon).", "r²SCAN+U single point, 19 runs (spin-polarised): from 2.1 min (240 atoms, 4 k-points) to 7.5 min (400 atoms, 4 k-points) on 16 vCPUs, summing to 72 min.", "r²SCAN+U single point, 3 runs (spin-polarised): from 7 s (320 atoms, 2 k-points) to 14 s (400 atoms, 4 k-points) on one H100 GPU, summing to 30 s.", "PBEsol+U single point, 2 runs (80 atoms, 3×3×3 k-mesh, spin-polarised): 55 to 59 s each on 4 vCPUs (Intel Xeon).", "PBEsol+U single point (80 atoms, 4×4×4 k-mesh, spin-polarised): 20 s on 16 vCPUs (AMD EPYC).", "PBEsol+U search for the lowest filling of the orbitals (80 atoms, 2×2×2 k-mesh, spin-polarised, light settings): 77 s on 16 vCPUs (AMD EPYC).", "PBEsol+U relaxation (80 atoms, 3×3×3 k-mesh, spin-polarised, 6 steps): 7 s on one H100 GPU.", "PBEsol+U single point with band energies (80 atoms, 4×4×4 k-mesh, bands at 23 k-points, spin-polarised): 67 s on 16 vCPUs (AMD EPYC).", "PBEsol+U single point with band energies, 2 runs (80 atoms, 4×4×4 k-mesh, spin-polarised): 3.1 min (bands at 11 k-points) and 4.6 min (bands at 23 k-points) on 4 vCPUs (Intel Xeon 6975P-C).", "PBEsol+U DFPT permittivity and Born charges with their ground state (80 atoms, 3×3×3 k-mesh, further k-points of its own for the field's response, spin-polarised): 10 s on one H100 GPU.", "phono3py and FourPhonon, phonon Boltzmann transport with three-phonon scattering and randomly sampled four-phonon processes, after a fit of force constants to given forces (80 atoms, 125 three-phonon q-points): 12 min on 32 vCPUs (AMD EPYC).", "Together these used 27 vCPU-hours and 47 s of an H100."]}}